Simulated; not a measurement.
{"film": "amorphous In–Hf oxide (In:Hf = 5:1)", "defect": "one added H", "series": "Added H atoms in amorphous In–Hf oxide (In:Hf = 5:1), from site to site", "method": "Plane-wave PAW DFT in our DFT code, at the one k-point (¼, ¼, ¼) and at the film's own fixed lattice. r²SCAN found the structures, with the middle of a smooth cutoff at 330 eV in the searches and then at 540 eV. HSE06, DD-PBE0 and HISS are single points at those structures, at 510 eV. DD-PBE0 has 1/ε∞ = 0.243 of exact exchange, by the film's calculated ε∞, and HISS is a double range-separated hybrid. An even number of electrons was relaxed without spin, and then tested for a lower magnetic state in r²SCAN, but in the hybrids only at saddles with a narrow gap. \"HSE06, relaxed\" is no single point, but has each structure converged again in HSE06. At each charge DFT relaxed starting structures about the site, and for a full shell that stayed there a learned potential proposed more. The lowest form at the site was taken, which needn't be the lowest in the cell. Where hops were searched, it then settled, step by step, into any lower minimum that it reaches with its electrons kept, either over less than 0.2 eV or, if that minimum is no hop away, by a way no higher than its lowest hop. Values are for the settled form unless they say otherwise. H was searched throughout one sphere, of radius 3.5 Å about an O, so its forms lie at different places. At +1 it's a hydroxyl. At −1 it was searched as H⁻ on metal, and separately as a hydroxyl beside two electrons that metals trap within 4.2 Å of the H, and a level takes the lower of those in each method unless it says otherwise. That second search mostly began by drawing two metals together as the O between them made way, or by making room for a lone pair on any Sn, Sb or Ge. It had no learned potential, hops or settling, so how fast its form arises is unknown, and charge 0 wasn't started from it. A hop moves an O or H by over 1.5 Å to another site, or changes what an H is bonded to. It keeps any trapped electrons at every minimum and saddle on its way, and in r²SCAN has a barrier back of at least 0.15 eV. Its barrier is r²SCAN's highest saddle over the start, with no zero-point energy or correction for images. Where it has several, those within 0.1 eV of that one were tested too, and some lower ones, as where its prefactor is large. Its rate adds the waiting time over any of them that lengthens the wait by a quarter or more in some method. An untested one may still be the slowest. A rate is along that one way, and counts no time in any minimum but the start. A hop's end may fall further. A single hop may be undone, so these aren't the activation energies of diffusion. Climbing-image nudged elastic bands (NEBs) ran towards the likeliest neighbouring minima. A saddle was sought at each hump, and any that converged was relaxed down both sides, until saddles, or NEBs with no hump, joined the two ends, or a few rounds had run. The lowest hops found are given, with each sort of end in turn. Rates are from harmonic transition-state theory with quantum modes and no thermal expansion, times Skodje and Truhlar's tunnelling factor for a parabolic barrier. A prefactor is one saddle's rate divided by exp(−barrier/kT), so it includes the zero-point energy, which the barrier leaves out. Every method's rate has r²SCAN's prefactor, in which any other mode within 15 cm⁻¹ of zero counts as 15. The modes are the whole cell's, at the lower cutoff. Structures and charges are r²SCAN's. A metal counts as bonded to O and to H within 2.65 and 2.45 Å for In and 2.75 and 2.45 Å for Hf. A bond to O is broken or made if it passes that by 0.15 Å on both sides. Coordinates are in Å from the O, the vacant site, the H or the middle of two H.", "film's_making": "The film is modelled by 6 cubic and periodic cells of 155 atoms, with no surface and no hydrogen of their own. They're fully oxidised (In at +3, Hf at +4), so no cation dopes them, and they have no carriers. A learned potential cooled each from a melt, at 30 K/ps from 1,900 to 700 K, at no pressure. Its cations began mixed at random, and cells so small can't show whether they would separate. 5 more of this film's cells were dropped for beginning to crystallise. r²SCAN relaxed the cells to zero pressure, though a cube keeps a shear stress, mostly of 1 to 2 GPa, and aged them: it put a vacancy (neutral, and +2) or a proton at each O, or a hydride beside each metal atom, relaxed, undid that and relaxed again, and kept forms that were over 0.04 eV lower with no O–O or metal–metal bond. A wider search can still find lower ones. A sputtered or ALD film isn't made so, and its structure may differ.", "known_errors": "A random sample of defects was repeated, across some tens of amorphous oxides of In or Sn with various other cations. At the same structures, 55 r²SCAN barriers differed in VASP by 0.04 eV (root mean square; 5% of their mean). Against the RPA at the same structures, 227 barriers differed by 14% of their mean in r²SCAN, 8% in HSE06, 7% in DD-PBE0 and 18% in HISS (root mean squares). On average r²SCAN's were 7% lower, and HISS's 7% higher. The following tests are of the same methods in amorphous In–Ga–Zn oxides, and not in this film. At 34 sites r²SCAN's search was repeated with twice the effort and another seed. Of their 50 lowest barriers, 37 stayed within 0.05 eV. The rest moved by a median of 24%, and three several-fold, mostly as the defect began in another form. At the full cutoff and with opposite finite differences, 12 hops' r²SCAN prefactors moved by 0.08 of a decade (root mean square; 20%), but the harmonic approximation itself wasn't tested. Converged again in cells eight times as large, in r²SCAN at the lower cutoff, 61 barriers moved by 0.10 eV (root mean square; 12% of their mean), and most where the defect rearranges the film widely. Nine more had saddles whose filled level lay over r²SCAN's conduction edge or within 0.3 eV of it, and at least four of those ionised. Even with their electrons kept at the defect, the nine fell by 25% on average (17% in HSE06 at those structures), and two by over 75%. ", "lab_check": "Nothing that this method gives for defects in this film has been checked against measurements. Against six measured amorphous oxides with Sn or Mg, HSE06's gaps were on average 31% too narrow, and HISS's and DD-PBE0's 12 and 15% off (root mean squares). What follows is of the same method in oxides of In, Ga and Zn alone. We found no measurement of single hops in a film, or of H⁻'s, so only H⁺'s long-range diffusion was tested. For H⁺ in crystalline In₂O₃, HSE06's diffusivity at 450 °C was 6 times the measured one, within our bar of 30 times, but its activation energy was 44% (0.21 eV) too high, which misses our bar of 25%. In amorphous InGaZnO₄, HSE06's diffusivity (a geometric mean of eight cells) was off from four measured ones by a factor of 12 (from the logarithms' root mean square), within the bar of 30, being about 12 times too low at 100 °C and 19 times too high at 400. Its activation energy was 54% (0.44 eV) over the slope through those four, which misses the bar of 25%, and the other methods' were 46 to 68% over. The search was widened after the first comparison, in which HSE06 had a factor of 14 and 61%. The four are from one study, by way of a later paper's figure, of films rich in H whose ratio we took to be 1:1:1, and don't lie on one line: deuterium's slope up to 200 °C is 0.89 eV, and H's from 300 °C is 1.29. In crystalline ZnO, where we set no bar as measured slopes disagree, HSE06's diffusivity at 300 °C was about 85 times two measured ones, which traps may lower. Models of films' anneals and transistors' drift that were built on like calculations have missed their tests against measurements.", "cell": {"atoms": "In50 Hf10 O95", "side_Å": 12.62, "film's_density_g/cm³": 7.47}, "site": "cell 3, site 86, an O that was chosen at random, apart from its cell's others", "charges": [{"charge": "+1", "start": {"hydrogen_is": "a hydroxyl", "hydrogen": [{"nearest_O_Å": 0.985, "next_O_Å": 1.82, "between_those_O_Å": 2.65, "nearest_O's_metals": "In at 2.22 Å (6 O), In at 2.40 Å (5 O), Hf at 2.43 Å (7 O)", "Bader_charge_e": 0.6}]}, "search": "14 relaxations at neighbouring places, 21 NEBs and 23 saddles", "hops": [{"hop": "the proton moves to another O", "saddles_on_the_way": 2, "H_moves_Å": [2.03], "film's_change": {"furthest_move": "In by 0.80 Å", "move_over_0.5_Å": "2 In and 2 O", "bonds_broken": "3 In–O", "bonds_made": "2 In–O"}, "saddle": {"its_unstable_mode_moves_most": "H", "hydrogen": [{"nearest_O_Å": 1.164, "next_O_Å": 1.3, "between_those_O_Å": 2.4, "nearest_O's_metals": "In at 2.20 Å (6 O), In at 2.33 Å (6 O), Hf at 2.37 Å (6 O), In at 2.54 Å (5 O)", "Bader_charge_e": 0.61}], "atoms_within_3.5_Å_of_the_moving_H_xyz": "H 0.00 0.00 0.00; O 1.16 0.03 -0.05; O -1.13 -0.12 0.64; In 0.73 -0.64 2.00; In 0.90 2.30 0.36; In -1.85 -1.98 -0.14; O -0.92 2.42 -0.81; In 1.35 -2.15 -1.33; O 0.01 -2.87 0.01; O 0.66 -0.72 -2.73; In -2.60 1.44 0.28; O 0.77 1.50 2.48", "imaginary_wavenumber_cm⁻¹": 939}, "end": {"hydrogen_is": "a hydroxyl", "hydrogen": [{"nearest_O_Å": 0.978, "next_O_Å": 1.94, "between_those_O_Å": 2.68, "nearest_O's_metals": "In at 2.21 Å (6 O), In at 2.24 Å (6 O), In at 2.48 Å (6 O)", "Bader_charge_e": 0.59}]}, "end_over_the_start_eV": {"r²SCAN": 0.51, "HSE06": 0.54, "DD-PBE0": 0.54, "HISS": 0.62, "HSE06, relaxed": 0.54}, "barrier_eV": {"r²SCAN": 0.95, "HSE06": 1.01, "DD-PBE0": 1.01, "HISS": 1.15, "HSE06, relaxed": 1.01}, "barrier's_range_across_methods": {"eV": 0.2, "percent_of_their_mean": 19}, "zero-point_change_eV": -0.14, "rates": {"100 °C": {"prefactor_THz": 920.0, "log10_of_the_rate_per_second": {"r²SCAN": 2.1, "HSE06": 1.3, "DD-PBE0": 1.3, "HISS": -0.6, "HSE06, relaxed": 1.3}, "range_in_decades": 2.7, "H's_rate_over_D's": 4.6}, "250 °C": {"prefactor_THz": 240.0, "log10_of_the_rate_per_second": {"r²SCAN": 5.2, "HSE06": 4.6, "DD-PBE0": 4.6, "HISS": 3.3, "HSE06, relaxed": 4.6}, "range_in_decades": 1.9, "H's_rate_over_D's": 2.9}, "400 °C": {"prefactor_THz": 120.0, "log10_of_the_rate_per_second": {"r²SCAN": 6.9, "HSE06": 6.5, "DD-PBE0": 6.5, "HISS": 5.5, "HSE06, relaxed": 6.5}, "range_in_decades": 1.5, "H's_rate_over_D's": 2.3}}}, {"hop": "the proton moves to another O", "saddles_on_the_way": 2, "at_the_highest": "H turns on its O", "H_moves_Å": [3.61], "film's_change": {"furthest_move": "In by 0.63 Å", "move_over_0.5_Å": "1 In and 1 O", "bonds_broken": "2 In–O", "bonds_made": "1 In–O"}, "saddle": {"its_unstable_mode_moves_most": "H", "hydrogen": [{"nearest_O_Å": 0.962, "next_O_Å": 2.06, "between_those_O_Å": 2.8, "nearest_O's_metals": "In at 2.11 Å (6 O), In at 2.15 Å (5 O)", "Bader_charge_e": 0.53}], "atoms_within_3.5_Å_of_the_moving_H_xyz": "H 0.00 0.00 0.00; O 0.47 0.07 0.84; O -1.69 0.91 -0.73; O 0.17 -1.15 -1.81; Hf -1.72 -1.14 -0.95; In 1.71 1.57 0.04; In 0.81 -1.64 2.09; O -2.32 -1.56 0.96; O 0.90 -2.81 0.39; O -0.08 3.00 -0.08; O 1.47 1.75 -1.99; O 2.85 -0.47 -0.99; Hf 1.85 -2.20 -1.28; In -0.54 2.31 -2.12; O 0.76 0.41 3.38", "imaginary_wavenumber_cm⁻¹": 677}, "end": {"hydrogen_is": "a hydroxyl", "hydrogen": [{"nearest_O_Å": 1.016, "next_O_Å": 1.55, "between_those_O_Å": 2.56, "nearest_O's_metals": "In at 2.16 Å (5 O), In at 2.20 Å (6 O), In at 2.20 Å (6 O)", "Bader_charge_e": 0.61}]}, "end_over_the_start_eV": {"r²SCAN": 0.32, "HSE06": 0.31, "DD-PBE0": 0.31, "HISS": 0.35, "HSE06, relaxed": 0.32}, "barrier_eV": {"r²SCAN": 1.09, "HSE06": 1.06, "DD-PBE0": 1.06, "HISS": 1.06, "HSE06, relaxed": 1.06}, "barrier's_range_across_methods": {"eV": 0.03, "percent_of_their_mean": 3}, "zero-point_change_eV": -0.01, "other_saddles_that_slow_it": [{"over_r²SCAN's_highest_eV": {"r²SCAN": -0.12, "HSE06": -0.08, "DD-PBE0": -0.08, "HISS": 0.0}, "imaginary_wavenumber_cm⁻¹": 522, "zero-point_change_eV": -0.09, "prefactor_THz": {"100 °C": 47.0, "250 °C": 20.0, "400 °C": 13.0}}], "rates": {"100 °C": {"prefactor_THz": 9.9, "log10_of_the_rate_per_second": {"r²SCAN": -1.7, "HSE06": -1.3, "DD-PBE0": -1.4, "HISS": -1.4, "HSE06, relaxed": -1.3}, "range_in_decades": 0.4, "H's_rate_over_D's": 1.5}, "250 °C": {"prefactor_THz": 9.5, "log10_of_the_rate_per_second": {"r²SCAN": 2.5, "HSE06": 2.8, "DD-PBE0": 2.7, "HISS": 2.6, "HSE06, relaxed": 2.7}, "range_in_decades": 0.3, "H's_rate_over_D's": 1.4}, "400 °C": {"prefactor_THz": 9.7, "log10_of_the_rate_per_second": {"r²SCAN": 4.8, "HSE06": 5.0, "DD-PBE0": 4.9, "HISS": 4.8, "HSE06, relaxed": 5.0}, "range_in_decades": 0.2, "H's_rate_over_D's": 1.4}}, "notes": ["Its rates, and H's over D's (in r²SCAN), count the other saddle given too, while the barrier and the prefactor beside them are those of r²SCAN's highest alone. A height over it is from single points at both saddles, as the search left them, with spin tested only at a narrow gap. Relaxed HSE06 takes HSE06's."]}, {"hop": "the proton moves to another O", "saddles_on_the_way": 2, "H_moves_Å": [3.48], "film's_change": {"furthest_move": "In by 0.58 Å", "move_over_0.5_Å": "1 In", "bonds_broken": "2 In–O", "bonds_made": "1 In–O"}, "saddle": {"its_unstable_mode_moves_most": "H", "hydrogen": [{"nearest_O_Å": 1.181, "next_O_Å": 1.31, "between_those_O_Å": 2.49, "nearest_O's_metals": "Hf at 2.08 Å (6 O), In at 2.20 Å (6 O), In at 2.50 Å (6 O)", "Bader_charge_e": 0.58}], "atoms_within_3.5_Å_of_the_moving_H_xyz": "H 0.00 0.00 0.00; O 1.02 -0.15 -0.57; O -1.12 0.21 0.65; In -0.25 2.13 0.46; Hf 0.17 -1.97 -1.12; O -1.41 -0.87 -1.70; O -0.72 -2.48 0.62; In -0.90 -1.19 2.25; O -0.27 2.15 -1.61; O 1.40 1.58 1.73; In 2.82 0.67 0.40; In 1.13 1.11 -2.73; Hf -3.09 -0.49 -0.55", "imaginary_wavenumber_cm⁻¹": 932}, "end": {"hydrogen_is": "a hydroxyl", "hydrogen": [{"nearest_O_Å": 0.988, "next_O_Å": 1.76, "between_those_O_Å": 2.64, "nearest_O's_metals": "Hf at 2.12 Å (6 O), In at 2.21 Å (6 O), In at 2.49 Å (6 O)", "Bader_charge_e": 0.59}]}, "end_over_the_start_eV": {"r²SCAN": 0.97, "HSE06": 0.96, "DD-PBE0": 0.96, "HISS": 0.99, "HSE06, relaxed": 0.96}, "barrier_eV": {"r²SCAN": 1.22, "HSE06": 1.24, "DD-PBE0": 1.25, "HISS": 1.36, "HSE06, relaxed": 1.24}, "barrier's_range_across_methods": {"eV": 0.14, "percent_of_their_mean": 11}, "zero-point_change_eV": -0.12, "other_saddles_that_slow_it": [{"over_r²SCAN's_highest_eV": {"r²SCAN": -0.13, "HSE06": -0.18, "DD-PBE0": -0.18, "HISS": -0.29}, "imaginary_wavenumber_cm⁻¹": 677, "zero-point_change_eV": -0.01, "prefactor_THz": {"100 °C": 9.9, "250 °C": 9.5, "400 °C": 9.7}}], "rates": {"100 °C": {"prefactor_THz": 430.0, "log10_of_the_rate_per_second": {"r²SCAN": -2.1, "HSE06": -2.2, "DD-PBE0": -2.3, "HISS": -3.7, "HSE06, relaxed": -2.2}, "range_in_decades": 1.7, "H's_rate_over_D's": 3.1}, "250 °C": {"prefactor_THz": 130.0, "log10_of_the_rate_per_second": {"r²SCAN": 2.1, "HSE06": 2.0, "DD-PBE0": 2.0, "HISS": 1.0, "HSE06, relaxed": 2.1}, "range_in_decades": 1.1, "H's_rate_over_D's": 2.2}, "400 °C": {"prefactor_THz": 70.0, "log10_of_the_rate_per_second": {"r²SCAN": 4.5, "HSE06": 4.4, "DD-PBE0": 4.4, "HISS": 3.6, "HSE06, relaxed": 4.5}, "range_in_decades": 0.8, "H's_rate_over_D's": 1.9}}, "notes": ["Its rates, and H's over D's (in r²SCAN), count the other saddle given too, while the barrier and the prefactor beside them are those of r²SCAN's highest alone. A height over it is from single points at both saddles, as the search left them, with spin tested only at a narrow gap. Relaxed HSE06 takes HSE06's."]}]}, {"charge": "−1", "start": {"hydrogen_is": "H on metal", "hydrogen": [{"nearest_O_Å": 2.444, "its_metals": "In at 1.82 Å (5 O), In at 1.89 Å (5 O)", "Bader_charge_e": -0.43}]}, "search": "22 relaxations at neighbouring places, 11 NEBs and 13 saddles", "ionising": "It can give electrons to the conduction band, as it becomes a hydroxyl. In r²SCAN the lowest such way found has its top 0.91 eV over the start. That is only an upper bound, and has no rate, since the band lies well over its true edge at this k-point. That way is lower than any hop that was found at this charge, so in r²SCAN it would probably ionise first.", "hops": [{"hop": "H moves among the metals", "saddles_on_the_way": 1, "H_moves_Å": [3.36], "film's_change": {"furthest_move": "O by 0.64 Å", "move_over_0.5_Å": "1 O", "bonds_broken": "1 In–O", "bonds_made": "2 In–O"}, "saddle": {"its_unstable_mode_moves_most": "H", "hydrogen": [{"nearest_O_Å": 2.136, "its_metals": "In at 1.78 Å (5 O), In at 2.14 Å (5 O), Hf at 2.25 Å (6 O)", "Bader_charge_e": -0.43}], "atoms_within_3.5_Å_of_the_moving_H_xyz": "H 0.00 0.00 0.00; In -0.62 1.02 -1.32; In -1.20 -1.66 0.62; O 1.84 1.02 0.36; Hf 0.99 0.19 2.01; O -1.23 0.22 1.99; O -2.20 -0.38 -0.76; O 0.65 -1.82 1.68; O 0.95 -0.72 -2.33; In 2.66 -0.02 -1.23; O -0.92 -3.06 -0.93; O 0.49 2.31 2.35; O 0.88 3.01 -1.28; O 2.88 -1.79 -0.11", "imaginary_wavenumber_cm⁻¹": 70}, "end": {"hydrogen_is": "H on metal", "hydrogen": [{"nearest_O_Å": 2.17, "its_metals": "In at 1.79 Å (5 O), Hf at 2.05 Å (6 O)", "Bader_charge_e": -0.47}]}, "end_over_the_start_eV": {"r²SCAN": 0.67, "HSE06": 0.74, "DD-PBE0": 0.74, "HISS": 0.87, "HSE06, relaxed": 0.72}, "barrier_eV": {"r²SCAN": 1.25, "HSE06": 1.24, "DD-PBE0": 1.25, "HISS": 1.31, "HSE06, relaxed": 1.22}, "barrier's_range_across_methods": {"eV": 0.1, "percent_of_their_mean": 8}, "zero-point_change_eV": -0.01, "rates": {"100 °C": {"prefactor_THz": 12.0, "log10_of_the_rate_per_second": {"r²SCAN": -3.8, "HSE06": -3.7, "DD-PBE0": -3.8, "HISS": -4.7, "HSE06, relaxed": -3.4}, "range_in_decades": 1.3, "H's_rate_over_D's": 1.1}, "250 °C": {"prefactor_THz": 11.0, "log10_of_the_rate_per_second": {"r²SCAN": 1.0, "HSE06": 1.1, "DD-PBE0": 1.1, "HISS": 0.4, "HSE06, relaxed": 1.3}, "range_in_decades": 0.9, "H's_rate_over_D's": 1.1}, "400 °C": {"prefactor_THz": 11.0, "log10_of_the_rate_per_second": {"r²SCAN": 3.7, "HSE06": 3.8, "DD-PBE0": 3.7, "HISS": 3.2, "HSE06, relaxed": 3.9}, "range_in_decades": 0.7, "H's_rate_over_D's": 1.1}}}, {"hop": "H moves among the metals", "saddles_on_the_way": 1, "H_moves_Å": [4.05], "film's_change": {"furthest_move": "O by 1.44 Å", "move_over_0.5_Å": "7 O and 1 In", "bonds_broken": "7 In–O and 1 Hf–O", "bonds_made": "7 In–O and 2 Hf–O"}, "saddle": {"its_unstable_mode_moves_most": "H", "hydrogen": [{"nearest_O_Å": 2.354, "its_metals": "Hf at 1.96 Å (7 O)", "Bader_charge_e": -0.54}], "atoms_within_3.5_Å_of_the_moving_H_xyz": "H 0.00 0.00 0.00; Hf -0.91 1.54 -0.80; O -0.46 -0.03 -2.31; O -0.26 1.92 1.42; O 1.61 -1.81 -0.81; O -2.49 0.56 0.37; O 1.24 1.93 -1.20; In 2.40 0.08 -1.03; O -1.07 -2.64 -0.27; O 1.97 -0.55 2.02; Hf -0.20 -2.02 -2.04; In -1.16 -2.45 1.83; In -1.99 1.03 2.41; In 1.48 1.55 2.52; O -0.88 -0.72 3.12", "imaginary_wavenumber_cm⁻¹": 105}, "end": {"hydrogen_is": "H on metal", "hydrogen": [{"nearest_O_Å": 2.499, "its_metals": "In at 1.84 Å (6 O), Hf at 2.32 Å (6 O), In at 2.37 Å (4 O)", "Bader_charge_e": -0.49}]}, "end_over_the_start_eV": {"r²SCAN": 0.43, "HSE06": 0.24, "DD-PBE0": 0.25, "HISS": 0.08, "HSE06, relaxed": 0.22}, "barrier_eV": {"r²SCAN": 1.26, "HSE06": 1.25, "DD-PBE0": 1.24, "HISS": 1.26, "HSE06, relaxed": 1.23}, "barrier's_range_across_methods": {"eV": 0.03, "percent_of_their_mean": 2}, "zero-point_change_eV": -0.03, "rates": {"100 °C": {"prefactor_THz": 54.0, "log10_of_the_rate_per_second": {"r²SCAN": -3.3, "HSE06": -3.1, "DD-PBE0": -3.0, "HISS": -3.2, "HSE06, relaxed": -2.9}, "range_in_decades": 0.4, "H's_rate_over_D's": 1.3}, "250 °C": {"prefactor_THz": 46.0, "log10_of_the_rate_per_second": {"r²SCAN": 1.5, "HSE06": 1.7, "DD-PBE0": 1.7, "HISS": 1.6, "HSE06, relaxed": 1.8}, "range_in_decades": 0.3, "H's_rate_over_D's": 1.2}, "400 °C": {"prefactor_THz": 42.0, "log10_of_the_rate_per_second": {"r²SCAN": 4.2, "HSE06": 4.3, "DD-PBE0": 4.3, "HISS": 4.2, "HSE06, relaxed": 4.4}, "range_in_decades": 0.2, "H's_rate_over_D's": 1.1}}}]}], "note_on_the_runs": "A run of rough relaxations has up to four, with the time of all and the steps of the longest.", "run_times": ["rough r²SCAN relaxations of a search, in our DFT code, 10 runs (156 atoms): 356 to 2,596 s each on 4 vCPUs (AMD EPYC, Intel Xeon).", "rough r²SCAN bands, with their saddles and descents, in our DFT code, 32 runs (156 atoms): 483 to 7,775 s each on 4 vCPUs (AMD EPYC, Intel Xeon).", "r²SCAN saddle search and single point, in our DFT code, 6 runs (156 atoms): 412 to 813 s each on 8 vCPUs (AMD EPYC, Intel Xeon).", "single points in HSE06, DD-PBE0, HISS, with the search for lower states, in our DFT code, 7 runs (156 atoms): 42 to 115 s each on one H100.", "HSE06 saddle search and single point, in our DFT code, 5 runs (156 atoms): 28 to 82 s each on one H100.", "r²SCAN relaxation and single point, in our DFT code, 5 runs (156 atoms): 276 to 509 s each on 8 vCPUs (AMD EPYC, AMD EPYC 9755, Intel Xeon).", "single points in HSE06, DD-PBE0, HISS, with the search for lower states, in our DFT code, 3 runs (156 atoms): 967 to 2,438 s each on 16 vCPUs (AMD EPYC, Intel Xeon).", "HSE06 relaxation and single point, in our DFT code (156 atoms): 813 s on 16 vCPUs (AMD EPYC 9755).", "the whole cell's rough r²SCAN force constants, by finite differences, in our DFT code, 8 runs (156 atoms): 162 to 300 s each on one H100.", "HSE06 relaxation and single point, in our DFT code, 4 runs (156 atoms): 22 to 24 s each on one H100.", "single points in r²SCAN, HSE06, DD-PBE0, HISS, with the search for lower states, in our DFT code, 3 runs (156 atoms): 55 to 65 s each on one H100."]}